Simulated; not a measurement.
{"material": "amorphous Ta₄₆Ti₃₁Pb₂₃ oxide", "nominal_atomic_percent": {"O": 66.67, "Pb": 7.67, "Ta": 15.33, "Ti": 10.33}, "how_its_cells_were_made": "The learned potential PET-MAD-S 1.6 cooled 6 melts of about 102 atoms (starting temperature 4000 to 4400 K) at 89 to 97 K/ps, with its pressure corrected to DFT's, to 45% of their starting temperature, and then to 300 K in a few ps. VASP, in r²SCAN+rVV10 without spin, then relaxed each glass's atoms and volume at 0 K. Springs kept the hot anions from pairing. So fast a quench leaves more disorder than a real glass has, and the composition may really crystallise or unmix.", "cell": "Number 4 of 6. One cell's values scatter about the glass's.", "atoms_in_the_cell": {"O": 68, "Pb": 8, "Ta": 16, "Ti": 10}, "structure": {"method": "A learned potential's quench, last relaxed in r²SCAN+rVV10 by our DFT code.", "cubic_cell_side_angstrom": 11.412, "positions_angstrom": {"O": [[10.65, 2.14, 10.27], [8.44, 8.83, 3.74], [7.3, 2.83, 9.76], [4.53, 10.15, 7.58], [7.73, 10.57, 2.29], [0.17, 8.43, 6.48], [6.42, 0.48, 0.32], [4.85, 5.53, 3.7], [5.45, 3.5, 7.38], [2.83, 7.52, 8.12], [5.16, 4.45, 1.5], [9.23, 7.01, 1.65], [7.76, 10.86, 6.37], [9.14, 4.82, 9.28], [3.18, 2.47, 0.79], [0.11, 8.33, 9.39], [7.75, 6.47, 5.45], [1.11, 8.8, 4.33], [10.45, 6.35, 10.8], [4.9, 6.52, 6.55], [0.03, 11.31, 10.07], [5.06, 1.62, 10.01], [0.25, 4.13, 0.85], [7.87, 1.07, 3.87], [7.47, 4.53, 3.83], [9.77, 1.18, 2.07], [2.43, 4.78, 2.01], [0.55, 1.32, 7.39], [3.05, 0.23, 4.4], [3.58, 1.33, 6.91], [9.73, 2.74, 8.11], [4.94, 8.11, 9.42], [6.15, 0.95, 7.91], [10.43, 10.52, 7.86], [2.31, 8.3, 10.82], [8.96, 4.25, 0.34], [9.84, 6.46, 7.41], [0.56, 4.56, 8.14], [6.45, 8.55, 7.0], [9.13, 8.61, 6.26], [1.45, 2.56, 3.28], [3.06, 7.49, 2.78], [8.62, 1.38, 11.4], [0.65, 7.07, 1.22], [2.94, 2.85, 9.05], [1.72, 10.02, 1.76], [3.63, 8.57, 5.76], [7.02, 5.98, 8.12], [10.0, 10.27, 0.73], [10.01, 4.75, 2.96], [8.62, 8.21, 8.75], [2.93, 4.66, 6.95], [4.75, 0.49, 2.18], [6.83, 2.59, 1.99], [9.94, 10.62, 4.69], [3.44, 11.13, 11.19], [4.24, 5.4, 9.21], [7.74, 8.67, 0.39], [5.9, 10.67, 4.52], [6.67, 10.39, 9.53], [5.03, 2.48, 4.14], [8.66, 0.59, 9.01], [9.79, 4.22, 5.82], [10.78, 8.84, 2.73], [10.28, 6.84, 4.53], [1.9, 5.85, 10.16], [0.73, 1.29, 1.05], [4.32, 6.74, 0.37]], "Pb": [[7.98, 6.67, 10.42], [0.7, 0.35, 3.23], [2.03, 10.24, 9.65], [1.96, 2.61, 5.91], [5.7, 9.47, 0.06], [2.47, 10.57, 6.27], [1.97, 6.96, 5.84], [5.61, 7.67, 4.58]], "Ta": [[10.49, 8.74, 4.76], [10.17, 4.61, 7.71], [7.95, 10.74, 4.49], [7.87, 1.03, 1.83], [1.37, 8.42, 2.44], [2.46, 4.56, 8.71], [10.55, 0.69, 0.27], [6.41, 10.49, 7.69], [9.11, 5.34, 4.51], [4.4, 1.13, 0.35], [5.9, 3.82, 3.14], [8.98, 8.94, 1.79], [3.88, 5.84, 2.01], [10.58, 0.95, 8.56], [10.33, 8.69, 7.95], [10.25, 5.34, 1.13]], "Ti": [[7.92, 7.32, 7.08], [4.74, 0.6, 3.95], [4.63, 2.06, 8.15], [1.59, 3.06, 1.61], [8.99, 3.18, 10.14], [7.12, 0.99, 9.93], [0.69, 7.13, 10.73], [5.4, 5.25, 7.75], [4.4, 8.19, 7.47], [3.6, 7.12, 10.13]]}}, "density": {"method": "The volume that VASP's r²SCAN+rVV10 gave after the learned potential's quench.", "known_error": "It was 4% from the measured density (root mean square) in 45 oxide glasses and dense films.", "g_per_cm3": 6.84}, "thermal_conductivity": {"method": "Calculated by the harmonic theory of Allen and Feldman, in r²SCAN+rVV10 without spin, by our plane-wave PAW DFT code. That relaxed the cell's atoms again at its volume, to 0.003 eV/Å, and found its force constants by perturbation theory, at 500 eV and Γ. They were interpolated to 4×4×4 wavevectors, with the long-ranged forces of the Born charges. A mode's diffusivity sums its couplings to the others by the heat flux, and we gave that sum's delta function a Gaussian's standard deviation of 1 meV, which is four spacings of the lower half of the modes. The modes have Bose–Einstein statistics, and the structure is frozen at every temperature. Anharmonicity, the long free paths of sound waves, any electrons' heat and a film's interfaces are left out.", "known_error": "It usually reads low, and it failed its check on films. For about 55 bulk oxide glasses at room temperature, it gave a median 0.8 of the measured value, and 0.65 to 1.1 for eight in ten. About a quarter of those were measured as diffusivities, which we multiplied by our own heat capacities. For 19 oxide and nitride films the median was 0.8 too, but that range was 0.5 to 1.6, and it predicted the changes between one laboratory's films no better than assuming none. In–Zn and In–Ga–Zn oxides read 0.45 to 0.75, and no oxide of Hf or Zr could be checked. Other temperatures are nearly unchecked, and the cold values can be much lower still, as Si₃N₄'s was at 100 K.", "at_300_k_w_per_m_k": 0.619, "along_x_y_and_z_at_300_k_w_per_m_k": [0.648, 0.613, 0.596], "by_temperature_w_per_m_k": {"100 K": 0.323, "150 K": 0.433, "200 K": 0.514, "250 K": 0.575, "300 K": 0.619, "400 K": 0.677, "500 K": 0.71, "600 K": 0.73}}, "dielectric_response": {"method": "Perturbation theory in r²SCAN+rVV10 by our DFT code, on a shifted 2×2×2 mesh, with the ions' part from the harmonic modes at Γ. One soft mode can dominate that part in a cell.", "known_error": "These weren't themselves checked against measurements. In 356 oxide cells both constants were a median 2% above those of a method in VASP, whose static constant erred by about 25% against measured oxides. That one was 1.6 to 1.8 times too high for five of nine films with much La or Zr, and only 0.4 to 0.6 of the four highest measured constants, those of Nb₂O₅, SrTa₂O₆, LaLuO₃ and a bismuth borate.", "electronic_dielectric_constant": 4.58, "static_dielectric_constant": 23.6, "mean_born_charges_e": {"O": -2.53, "Pb": 3.27, "Ta": 6.01, "Ti": 4.95}}, "run_times": ["r²SCAN+rVV10 relaxation, perturbation theory with a field and Allen–Feldman sums in our DFT code (102 atoms): 708 s on 16 vCPUs (AMD EPYC)."]}